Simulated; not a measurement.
{"formula": "CuCoV4O12", "space_group": "P1", "property": "band gap", "method": {"name": "HSE06, without phonons or spin–orbit coupling", "program": "dft", "known_error": "In our tests on 44 magnetic insulators of 3d metals, HSE06 missed the measured gap, mostly an edge of absorption, by 0.7 eV on average, and was usually too wide."}, "notes": ["Whether the gap is direct is judged in the zone of the magnetic cell, which is twice as large as the crystal's primitive cell and folds its bands.", "Excitations within a partly filled d shell can absorb light far below this gap.", "The remaining notes are on the crystal's structure and ground state.", "r²SCAN binds monovalent Cu in oxides too weakly against divalent Cu and the metal, by about 0.1 eV for each Cu atom in our test against measurement. So it makes Cu₂O unstable against CuO and Cu, though the real one is stable.", "r²SCAN+U can choose the wrong magnetic order, or give one to a crystal that really has none.", "With a U, an order of the d orbitals can distort a crystal far more than it really does."], "caution": "The crystal's structure or ground state is in some doubt; see the notes after the results.", "structure": {"cell": {"a": 5.845, "b": 6.562, "c": 6.577, "alpha": 83.76, "beta": 76.05, "gamma": 75.6}, "sites": [["Cu", "1a", 0, 0, 0], ["Co", "1a", 0.5035, 0.8359, 0.1631], ["V", "1a", 0.0143, 0.5289, 0.8769], ["V", "1a", 0.4853, 0.3073, 0.2942], ["V", "1a", 0.5182, 0.7083, 0.6917], ["V", "1a", 0.9916, 0.1203, 0.4715], ["O", "1a", 0.023, 0.2927, 0.9972], ["O", "1a", 0.1, 0.9509, 0.2739], ["O", "1a", 0.1917, 0.2873, 0.4383], ["O", "1a", 0.3063, 0.5448, 0.7362], ["O", "1a", 0.4227, 0.8832, 0.8756], ["O", "1a", 0.4676, 0.5412, 0.1719], ["O", "1a", 0.5276, 0.833, 0.4597], ["O", "1a", 0.5855, 0.1239, 0.1181], ["O", "1a", 0.6995, 0.2656, 0.4555], ["O", "1a", 0.8141, 0.5635, 0.7085], ["O", "1a", 0.9012, 0.7262, 0.0472], ["O", "1a", 0.983, 0.9986, 0.7068]], "relaxed_in": "r²SCAN+U (U = 2.3 eV on Co and 1 eV on V)", "starting_structure": "a calculated one from the Alexandria database"}, "values": {"band_gap_eV": 2.71, "gap_type": "direct", "least_direct_gap_eV": 2.71, "sizes_of_the_largest_moments_within_atomic_spheres_μB": {"Co": 2.58, "Cu": 0.78}}, "ground_state": {"method": "r²SCAN+U", "program": "dft", "energy_above_hull_meV_per_atom": 9, "band_gap_eV": 1.11, "magnetic_order": "antiferromagnetic", "kind_of_order_is_decided_in_this_method": false}, "notes_on_the_results": {"notes": ["The remaining notes are on the crystal's structure and ground state.", "The crystal's structure is within 0.1 Å of space group C2.", "The crystal's relaxation began in space group C2 with 18 atoms in the primitive cell, and didn't keep that symmetry.", "The magnetic order is undecided, since the lowest states are too close to rank with confidence.", "The gap depends on the order: in r²SCAN+U and on the same k-points, another state, with a net moment of 4.0 μB per formula unit, has a gap that is 0.08 eV narrower."]}, "run_times": {"this_property": ["HSE06 single point with band energies (36 atoms, 24 k-points, bands at 4 k-points, spin-polarised): 3.0 min on 32 vCPUs (AMD EPYC)."]}}